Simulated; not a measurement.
{"formula": "Ca3Ir2Al2", "space_group": "Pbcm", "property": "orbital make-up of the electronic states", "method": {"name": "r²SCAN, with Löwdin's projections of the states", "program": "our DFT code", "known_error": "In our tests on 61 crystals, our DFT code and VASP agreed within 0.05 eV on a centre and 1 point on a share nine times in ten, but another choice of orbitals often changes a share by 10 to 60% of itself, and typically moves a centre by 0.1 eV, or by 0.3 for an early metal's d and 0.7 for a metal's p."}, "notes": ["Our DFT code projects the states on free atoms' orbitals, made orthogonal by Löwdin's method, and our own script averages over energy, so counts and shares are approximate.", "A shell's centre is the mean energy of the middle 80% of its filled states, over all its element's atoms, and its marks are the means around their 10% and 90% points. Its count includes its share of the bonds, so a formally empty shell has one too.", "Energies are from the Fermi level, and states are counted down to −12 eV, or −17 for Al 3p. A shell may have gaps between its marks, so its centre is a mean and needn't be a level. Weight in a distant band can pull a mark far out, and the centre too.", "Densities of states are of both spins, and are converged to about 5%, except beside narrow peaks and in dips. Those at the Fermi level are averaged over about 0.1 eV, so beside a steep edge they take in its tail.", "The rest of the states lies in shells that aren't named, such as most elements' outer s, or in no orbital, as between the atoms. Most metals' empty p shells aren't projected on, so their neighbours' counts and shares take in part of that weight.", "The empty d shell of Ca is projected on for the shares, and not for the counts.", "The d shell of Ca is wide enough to take in part of the neighbours' states, so its weight at the Fermi level can be too high.", "These states are calculated without spin–orbit coupling, which would split Ir 5d."], "values": {"filled_shells": {"Ir 5d": {"electrons_per_atom": 8.5, "centre_eV": -2.27, "lower_mark_eV": -3.6, "upper_mark_eV": -1.3}, "Al 3p": {"electrons_per_atom": 2.5, "centre_eV": -2.37, "lower_mark_eV": -4.4, "upper_mark_eV": -0.3}}, "states_at_the_fermi_level_per_eV_per_atom": 0.42, "mean_states_per_eV_per_atom_in_ranges_from_the_fermi_level": {"−1.5 to 0 eV": 0.48, "−0.3 to 0 eV": 0.45, "0 to 0.3 eV": 0.52, "0 to 1.5 eV": 0.52}, "shares_at_the_fermi_level_percent": {"Al 3p": 40, "Ca 3d": 23, "Ir 5d": 21, "the rest": 17}, "states_at_the_fermi_level_per_eV_per_atom_of_its_element": {"Ca 3d": 0.23, "Ir 5d": 0.31, "Al 3p": 0.59}}, "structure": {"cell": {"a": 5.894, "b": 7.729, "c": 13.823}, "sites": [["Ca", "4d", 0.1232, 0.2381, 0.25], ["Ca", "8e", 0.3597, 0.6054, 0.5946], ["Ir", "8e", 0.1444, 0.5263, 0.0925], ["Al", "4c", 0.0866, 0.25, 0], ["Al", "4d", 0.3339, 0.5827, 0.25]], "relaxed_in": "r²SCAN", "starting_structure": "a calculated one from the Alexandria database"}, "ground_state": {"method": "r²SCAN", "program": "our DFT code", "energy_above_hull_meV_per_atom": 30, "magnetic_order": "none"}, "notes_on_the_results": {"notes": ["Within 1.5 eV of the Fermi level the density of states, per eV and atom and averaged over about 0.1 eV, is highest (0.81) at the lower end of that range. Within 1.5 eV of the Fermi level it is lowest (0.39) at −0.65 eV."]}, "run_times": {"this_property": ["Our DFT code, r²SCAN single point with density of states, 2 runs (28 atoms, 90 k-points, 495-point k-mesh for the density of states): 2.1 to 2.7 min each on 16 vCPUs (Intel Xeon).", "Of these, the runs added for the analysis of the shells (methods run: r²SCAN) used 34 vCPU-minutes.", "Of these, the runs added for the analysis of the Fermi level (methods run: r²SCAN) used 43 vCPU-minutes.", "A calculation may also rest on runs that weren't added for it."]}}